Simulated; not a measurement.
{"material": "amorphous SiO₂/largely crystalline HfO₂ with an oxide layer of 50% Ga and 50% Mo", "family": "dipole layers between amorphous silica and largely crystalline hafnia", "design": {"dopant": "Ga", "codopant": "Mo", "share": 50}, "added_cations_1e14_per_cm2": {"Ga": 3.63, "Mo": 3.63}, "method": "Learned potentials made this structure. NEP89 quenched the two films, and PET-MAD relaxed them, and then, with every mass set to 25 u, melted the middle of the stack at 5000 K, held it at 3200 K for 4.5 ps, cooled it to 1400 K in 9 ps and then to 100 K, and relaxed it. r²SCAN at 500 eV (PAW, Γ point, dipole correction) then relaxed it for up to 12 steps, towards 0.12 eV/Å. Atoms tagged 0 stayed where the potentials put them, and those tagged 2 moved as one body. The undoped stacks' and crystalline oxides' values were calculated beforehand in the DFT code, with the same PAW files. A threshold shift is the vacuum step of a blank, which is the same stack with a layer of HfO₂, less this stack's.", "check_against_measurements": "This method missed its check: for six elements, differences between mean shifts were 0.32 V off, where 0.25 was allowed and predicting no change gives 0.44. That supports a large change's direction, and not its size. The other quantities are unchecked. No measured shift was compared for Ga. No measured shift was compared for Mo.", "limits": "There is no silicon channel, gate metal or fixed charge, and the layer was put at the interface by hand. The potentials have no explicit long-range electrostatics. PET-MAD's energies favour large dipoles more than r²SCAN's do, so it probably exaggerates differences between layers. The slab's free faces can set its gap. The melt's height is fixed by an assumed volume for each oxide, which the added thickness mostly repeats.", "note": "This is one small glass. Its step scatters from glass to glass by 0.6 to 1.2 V, depending on the layer, so only the mean of many is a prediction. A state's shares are as the DFT code divides it among the atoms, and another division would give other shares.", "zero_of_the_shifts": "The blank only adds HfO₂ to HfO₂, which should shift nothing, yet its vacuum step lies 0.26 ± 0.05 V from that of the stack with no layer, for an unknown cause. So the zero of these shifts is unsure by about that much, and those from the blank were mostly more negative than the measured ones.", "threshold_shift_of_all_cells_V": {"mean": -0.004, "standard_error": 0.075, "cells": 128, "mean_from_the_stack_with_no_layer": 0.261}, "r2SCAN": {"vacuum_step_hafnia_less_silica_eV": -1.969, "slab_gap_eV": 2.01, "highest_filled_state_shares": {"Si": 0.0, "O": 0.95, "Hf": 0.05, "Mo": 0.0, "Ga": 0.0}, "lowest_empty_state_shares": {"Si": 0.01, "O": 0.37, "Hf": 0.01, "Mo": 0.59, "Ga": 0.02}, "threshold_shift_V": 0.275, "largest_force_left_eV_per_angstrom": 0.461, "dopants": {"Ga": {"effective_coordination_number": 4.07, "oxygen_bond_angstrom": 1.868, "share_of_its_oxygens_on_Si": 0.36, "share_of_its_oxygens_on_Hf": 0.36}, "Mo": {"effective_coordination_number": 4.19, "oxygen_bond_angstrom": 1.81, "share_of_its_oxygens_on_Si": 0.22, "share_of_its_oxygens_on_Hf": 0.33}}, "Si_O_Si_bridges": 38, "oxygens_on_one_Si": 20, "O_O_bonds": 0}, "structure_from_the_learned_potentials": {"cell_angstrom": [10.5, 10.5, 30.0], "elements": "Si O O O O O Si O O O O O Si Si O Si O O O Si O O O Si O Si Si Si O O Si Si O Si Si Si O O O Si Si O Si O O Si O O O O O Si O Si O O O O Si O Si O Si O O O O O O O O O O O O O O O Hf Hf O O O O O Hf Hf Hf Hf O O O O O O O Hf O Hf Hf O Hf O Hf Hf O O O O O Hf O O O O O O Hf O O O Hf O O Hf Hf O Hf O O Hf O Hf Hf O Hf O O O O O O Hf Hf Mo Ga O O O O O Mo Mo O O O O O O Ga O O O O O O O Ga Ga Mo", "tags": "11011111001111111000010010000111011000100000100000101010101000101110011111122212122121211121221121222221222111211212211212111112221221221112221111111111111111111111111111", "positions_angstrom": [[0.704, 1.886, 11.648], [8.462, 4.146, 13.876], [5.498, 1.942, 7.897], [5.758, 8.756, 16.08], [5.278, 8.218, 12.038], [3.719, 7.418, 10.173], [2.468, 6.678, 9.537], [5.336, 1.219, 15.161], [8.62, 5.064, 6.797], [3.021, 6.167, 8.103], [4.918, 0.393, 18.397], [4.099, 8.09, 18.217], [4.756, 8.574, 10.537], [7.621, 3.374, 12.743], [2.12, 5.553, 10.638], [1.043, 4.492, 18.412], [5.902, 5.571, 11.13], [2.45, 4.68, 5.894], [6.457, 4.384, 8.126], [3.416, 8.642, 6.358], [3.221, 0.674, 7.537], [8.249, 5.789, 9.378], [1.993, 8.897, 7.154], [6.089, 3.212, 7.075], [7.596, 9.844, 14.536], [8.752, 9.887, 7.419], [2.376, 6.126, 6.588], [6.188, 8.374, 7.909], [5.011, 3.895, 6.071], [3.796, 1.852, 10.022], [0.806, 4.758, 11.057], [3.538, 0.804, 11.236], [9.232, 0.253, 6.12], [9.048, 4.916, 10.467], [8.548, 4.026, 15.483], [0.744, 7.982, 7.681], [3.233, 3.182, 7.89], [9.786, 8.64, 7.592], [1.131, 7.57, 9.219], [7.53, 5.58, 7.913], [8.826, 3.444, 6.698], [0.48, 1.343, 7.737], [0.002, 1.269, 6.178], [3.533, 9.895, 5.328], [10.01, 5.633, 11.642], [3.462, 3.5, 6.29], [7.404, 2.807, 6.227], [4.726, 8.61, 7.291], [8.807, 0.345, 8.738], [3.287, 2.171, 5.384], [4.965, 3.753, 19.631], [3.953, 1.818, 8.439], [10.417, 4.314, 9.754], [2.821, 0.724, 5.931], [7.258, 4.106, 16.405], [9.991, 2.781, 5.77], [3.871, 9.902, 10.519], [9.069, 2.975, 8.24], [4.761, 7.594, 16.784], [6.768, 6.92, 7.491], [9.789, 1.638, 8.797], [0.836, 6.633, 6.75], [2.041, 0.612, 17.692], [7.237, 9.408, 7.245], [1.982, 0.904, 11.69], [10.399, 1.694, 10.27], [1.194, 3.419, 11.885], [3.229, 7.18, 5.677], [1.272, 0.677, 5.416], [6.032, 3.592, 13.022], [10.138, 3.63, 18.406], [6.013, 8.597, 9.508], [3.331, 7.378, 16.028], [0.993, 4.99, 20.025], [8.541, 2.248, 21.137], [10.068, 5.43, 24.623], [2.011, 5.435, 24.662], [7.579, 3.687, 22.854], [6.234, 4.781, 18.01], [0.863, 0.18, 24.243], [0.972, 5.733, 17.406], [10.106, 3.679, 22.666], [2.012, 8.929, 24.662], [8.696, 9.726, 11.957], [4.813, 5.441, 24.604], [0.57, 0.43, 20.582], [3.444, 8.934, 23.128], [9.74, 3.71, 20.469], [2.963, 3.693, 20.309], [3.526, 9.046, 21.042], [4.814, 1.941, 24.606], [2.19, 7.209, 19.495], [10.105, 7.181, 22.666], [4.854, 7.186, 22.646], [9.231, 10.444, 16.658], [6.261, 1.152, 20.521], [8.696, 5.437, 23.15], [0.918, 2.455, 20.648], [8.696, 1.937, 23.15], [0.864, 7.182, 24.245], [7.581, 7.189, 22.855], [6.104, 0.189, 24.238], [4.813, 8.938, 24.602], [2.012, 7.587, 17.488], [0.865, 3.681, 24.245], [2.325, 0.181, 22.844], [4.853, 3.684, 22.65], [10.157, 7.543, 18.68], [6.027, 8.694, 20.545], [6.777, 6.652, 13.801], [6.106, 3.688, 24.237], [6.733, 5.309, 21.362], [7.641, 3.717, 19.265], [7.253, 5.439, 24.667], [3.579, 1.894, 21.045], [2.328, 3.684, 22.848], [10.068, 8.937, 24.622], [7.593, 10.103, 20.081], [5.731, 6.364, 19.329], [2.015, 1.93, 24.662], [8.269, 7.846, 16.18], [6.106, 7.189, 24.235], [3.226, 1.24, 16.791], [2.291, 0.357, 19.286], [4.168, 7.314, 20.213], [7.344, 6.903, 20.431], [9.448, 0.522, 19.432], [3.445, 1.934, 23.13], [7.256, 1.94, 24.672], [7.578, 0.19, 22.856], [6.5, 3.322, 20.856], [7.253, 8.94, 24.668], [3.444, 5.436, 23.13], [4.442, 0.204, 20.372], [2.325, 7.184, 22.843], [8.696, 8.94, 23.149], [8.623, 8.619, 21.006], [0.807, 9.018, 20.915], [5.577, 6.219, 16.766], [4.852, 0.187, 22.649], [10.073, 1.931, 24.619], [10.104, 0.177, 22.663], [0.372, 7.181, 20.549], [9.288, 1.782, 17.55], [9.363, 6.759, 17.132], [6.965, 8.09, 14.795], [1.672, 9.641, 17.023], [7.439, 9.197, 18.417], [8.152, 3.79, 11.268], [9.192, 5.713, 20.903], [10.121, 1.509, 12.804], [5.107, 1.497, 16.931], [5.418, 6.386, 12.53], [0.718, 1.461, 17.455], [7.574, 1.695, 13.071], [0.309, 7.754, 16.203], [3.486, 5.5, 21.039], [7.051, 1.199, 17.188], [3.948, 5.791, 13.107], [0.118, 9.544, 15.946], [2.438, 3.702, 18.39], [8.092, 6.182, 18.319], [9.349, 2.677, 15.804], [5.035, 3.195, 17.18], [4.501, 0.973, 12.476], [10.321, 9.816, 14.164], [9.382, 5.377, 15.97], [7.431, 9.867, 16.741], [5.625, 1.869, 13.476], [8.929, 0.136, 13.323]]}, "structure_after_r2SCAN": {"cell_angstrom": [10.5, 10.5, 30.0], "elements": "Si O O O O O Si O O O O O Si Si O Si O O O Si O O O Si O Si Si Si O O Si Si O Si Si Si O O O Si Si O Si O O Si O O O O O Si O Si O O O O Si O Si O Si O O O O O O O O O O O O O O O Hf Hf O O O O O Hf Hf Hf Hf O O O O O O O Hf O Hf Hf O Hf O Hf Hf O O O O O Hf O O O O O O Hf O O O Hf O O Hf Hf O Hf O O Hf O Hf Hf O Hf O O O O O O Hf Hf Mo Ga O O O O O Mo Mo O O O O O O Ga O O O O O O O Ga Ga Mo", "tags": "11011111001111111000010010000111011000100000100000101010101000101110011111122212122121211121221121222221222111211212211212111112221221221112221111111111111111111111111111", "positions_angstrom": [[0.822, 1.945, 11.584], [8.917, 4.133, 13.79], [5.498, 1.942, 7.897], [6.226, 8.679, 15.929], [5.399, 7.862, 12.021], [3.605, 7.779, 10.051], [2.5, 6.777, 9.51], [5.882, 1.252, 15.051], [8.62, 5.064, 6.797], [3.021, 6.167, 8.103], [5.556, 0.402, 18.327], [4.608, 8.089, 18.065], [4.878, 8.554, 10.651], [7.959, 3.435, 12.708], [2.282, 5.66, 10.656], [1.56, 4.57, 18.284], [5.766, 5.371, 10.944], [2.45, 4.68, 5.894], [6.457, 4.384, 8.126], [3.416, 8.642, 6.358], [3.221, 0.674, 7.537], [8.307, 5.815, 9.345], [1.993, 8.897, 7.154], [6.089, 3.212, 7.075], [7.989, 9.823, 14.434], [8.752, 9.887, 7.419], [2.376, 6.126, 6.588], [6.188, 8.374, 7.909], [5.011, 3.895, 6.071], [3.839, 1.795, 10.01], [0.961, 4.828, 10.967], [3.659, 0.943, 11.372], [9.232, 0.253, 6.12], [9.211, 4.971, 10.365], [9.128, 4.07, 15.384], [0.744, 7.982, 7.681], [3.233, 3.182, 7.89], [9.786, 8.64, 7.592], [1.097, 7.56, 9.215], [7.53, 5.58, 7.913], [8.826, 3.444, 6.698], [0.48, 1.343, 7.737], [0.002, 1.269, 6.178], [3.533, 9.895, 5.328], [10.157, 5.69, 11.541], [3.462, 3.5, 6.29], [7.404, 2.807, 6.227], [4.726, 8.61, 7.291], [8.807, 0.345, 8.738], [3.287, 2.171, 5.384], [5.537, 3.899, 19.539], [3.953, 1.818, 8.439], [10.589, 4.408, 9.632], [2.821, 0.724, 5.931], [7.917, 4.115, 16.418], [9.991, 2.781, 5.77], [4.329, 10.017, 11.052], [9.069, 2.975, 8.24], [5.227, 7.556, 16.626], [6.768, 6.92, 7.491], [9.789, 1.638, 8.797], [0.836, 6.633, 6.75], [2.634, 0.662, 17.542], [7.237, 9.408, 7.245], [2.049, 0.897, 11.65], [10.425, 1.733, 10.264], [1.344, 3.468, 11.757], [3.229, 7.18, 5.677], [1.272, 0.677, 5.416], [6.416, 3.864, 13.099], [10.68, 3.666, 18.294], [6.051, 8.589, 9.519], [3.786, 7.361, 15.899], [1.5, 5.11, 19.88], [9.182, 2.345, 21.033], [10.69, 5.577, 24.514], [2.632, 5.582, 24.553], [8.201, 3.834, 22.745], [6.795, 4.848, 17.945], [1.484, 0.327, 24.134], [1.458, 5.806, 17.276], [10.727, 3.826, 22.556], [2.634, 9.076, 24.553], [8.978, 9.869, 11.791], [5.434, 5.588, 24.495], [1.141, 0.592, 20.445], [4.065, 9.081, 23.018], [10.26, 3.864, 20.343], [3.471, 3.812, 20.207], [4.141, 9.158, 20.924], [5.436, 2.088, 24.496], [2.704, 7.334, 19.393], [10.726, 7.328, 22.557], [5.475, 7.333, 22.536], [9.875, 10.486, 16.411], [6.883, 1.289, 20.395], [9.318, 5.584, 23.041], [1.535, 2.593, 20.533], [9.317, 2.084, 23.04], [1.485, 7.329, 24.135], [8.203, 7.336, 22.745], [6.726, 0.336, 24.128], [5.434, 9.086, 24.492], [2.497, 7.663, 17.372], [1.486, 3.828, 24.135], [2.946, 0.328, 22.735], [5.474, 3.832, 22.54], [10.781, 7.716, 18.448], [6.639, 8.864, 20.426], [7.149, 6.589, 13.589], [6.727, 3.835, 24.128], [7.226, 5.469, 21.371], [8.217, 3.974, 19.306], [7.874, 5.586, 24.558], [4.186, 2.037, 20.928], [2.949, 3.832, 22.738], [10.69, 9.084, 24.512], [8.172, 10.183, 19.891], [6.335, 6.492, 19.23], [2.636, 2.078, 24.553], [8.784, 7.897, 15.941], [6.727, 7.336, 24.125], [3.869, 1.236, 16.692], [2.86, 0.452, 19.145], [4.693, 7.422, 20.059], [7.874, 7.01, 20.414], [10.036, 0.64, 19.266], [4.066, 2.081, 23.021], [7.877, 2.088, 24.563], [8.199, 0.338, 22.746], [7.014, 3.458, 20.799], [7.874, 9.087, 24.559], [4.065, 5.583, 23.02], [5.061, 0.333, 20.282], [2.946, 7.331, 22.734], [9.317, 9.087, 23.039], [9.25, 8.727, 20.849], [1.402, 9.184, 20.802], [6.011, 6.158, 16.664], [5.474, 0.334, 22.54], [10.694, 2.078, 24.509], [10.725, 0.324, 22.554], [0.867, 7.394, 20.388], [9.915, 1.793, 17.362], [9.93, 6.844, 16.928], [7.368, 7.984, 14.628], [2.229, 9.709, 16.842], [8.09, 9.245, 18.24], [8.36, 3.832, 11.192], [9.722, 5.863, 20.808], [10.296, 1.659, 12.822], [5.752, 1.484, 16.834], [5.636, 6.028, 12.503], [1.344, 1.554, 17.283], [7.753, 1.777, 12.96], [0.864, 7.815, 15.973], [4.032, 5.627, 20.92], [7.681, 1.155, 17.018], [4.184, 5.552, 13.22], [0.742, 9.591, 15.648], [2.987, 3.832, 18.282], [8.72, 6.29, 18.132], [9.984, 2.75, 15.658], [5.707, 3.167, 17.153], [4.387, 1.624, 12.617], [10.694, 9.818, 13.9], [9.941, 5.462, 15.758], [8.1, 9.811, 16.527], [5.855, 2.107, 13.431], [9.228, 0.165, 13.223]]}, "run_times": ["melt and quench of 2 cells with the learned potential PET-MAD, 64 runs (170 atoms): 2,516 to 6,238 s each on 4 vCPUs (AMD EPYC, Intel Xeon).", "r²SCAN relaxation, 128 runs (170 atoms): 104 to 777 s each on 16 vCPUs (AMD EPYC, Intel Xeon).", "HSE06 single point, 4 runs (170 atoms): 717 to 987 s each on 16 vCPUs (AMD EPYC, Intel Xeon)."]}